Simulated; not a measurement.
{"formula": "ZrRh4Zn3", "space_group": "P4/mmm", "property": "orbital make-up of the electronic states", "method": {"name": "r²SCAN, with Löwdin's projections of the states", "program": "our DFT code", "known_error": "In our tests on 61 crystals, our DFT code and VASP agreed within 0.05 eV on a centre and 1 point on a share nine times in ten, but another choice of orbitals often changes a share by 10 to 60% of itself, and typically moves a centre by 0.1 eV, or by 0.3 for an early metal's d and 0.7 for a metal's p."}, "notes": ["Our DFT code projects the states on free atoms' orbitals, made orthogonal by Löwdin's method, and our own script averages over energy, so counts and shares are approximate.", "A shell's centre is the mean energy of the middle 80% of its filled states, over all its element's atoms, and its marks are the means around their 10% and 90% points. Its count includes its share of the bonds, so a formally empty shell has one too.", "In our tests against measurement (in arXiv:1505.05245 and arXiv:2007.11150), r²SCAN put the d states of Zn and Cd 1.6 to 3.2 eV too high.", "Energies are from the Fermi level, and states are counted down to −12 eV, or −17 for Zr 4d and Zn 3d. A shell may have gaps between its marks, so its centre is a mean and needn't be a level. Weight in a distant band can pull a mark far out, and the centre too.", "Densities of states are of both spins, and are converged to about 5%, except beside narrow peaks and in dips. Those at the Fermi level are averaged over about 0.1 eV, so beside a steep edge they take in its tail.", "The rest of the states lies in shells that aren't named, such as most elements' outer s, or in no orbital, as between the atoms. Most metals' empty p shells aren't projected on, so their neighbours' counts and shares take in part of that weight."], "values": {"filled_shells": {"Zr 4d": {"electrons_per_atom": 3.0, "centre_eV": -2.95, "lower_mark_eV": -5.5, "upper_mark_eV": -0.9}, "Rh 4d": {"electrons_per_atom": 8.6, "centre_eV": -2.26, "lower_mark_eV": -4.5, "upper_mark_eV": -0.8}, "Zn 3d": {"electrons_per_atom": 10.0, "centre_eV": -6.84, "lower_mark_eV": -7.1, "upper_mark_eV": -6.0}}, "states_at_the_fermi_level_per_eV_per_atom": 0.34, "mean_states_per_eV_per_atom_in_ranges_from_the_fermi_level": {"−1.5 to 0 eV": 1.05, "−0.3 to 0 eV": 0.39, "0 to 0.3 eV": 0.3, "0 to 1.5 eV": 0.26}, "shares_at_the_fermi_level_percent": {"Rh 4d": 64, "Zr 4d": 10, "Zn 3d": 1, "the rest": 25}, "states_at_the_fermi_level_per_eV_per_atom_of_its_element": {"Zr 4d": 0.27, "Rh 4d": 0.43, "Zn 3d": 0.011}}, "structure": {"cell": {"a": 4.313, "c": 6.137}, "sites": [["Zr", "1a", 0, 0, 0], ["Rh", "4i", 0, 0.5, 0.2619], ["Zn", "1b", 0, 0, 0.5], ["Zn", "1c", 0.5, 0.5, 0], ["Zn", "1d", 0.5, 0.5, 0.5]], "relaxed_in": "r²SCAN", "starting_structure": "a calculated one from the Open Quantum Materials Database"}, "ground_state": {"method": "r²SCAN", "program": "our DFT code", "energy_above_hull_meV_per_atom": 0, "magnetic_order": "none"}, "notes_on_the_results": {"notes": ["Within 1.5 eV of the Fermi level the density of states, per eV and atom and averaged over about 0.1 eV, is highest (1.60) at −1.15 eV. Within 1.5 eV of the Fermi level it is lowest (0.16) at +0.85 eV."]}, "run_times": {"this_property": ["Our DFT code, r²SCAN single point with density of states (8 atoms, 384 k-points, 2,475-point k-mesh for the density of states): 34 s on 4 vCPUs (AMD EPYC)."]}}